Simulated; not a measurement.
{"formula": "MnV2O4", "space_group": "Fd-3m", "property": "the elastic constants, and the bulk, shear and Young's moduli", "method": {"name": "small strains, starting from the crystal as relaxed in AM05", "program": "VASP 6.6.1", "run_in": "AM05", "as_run": ["VASP strained the relaxed crystal, in AM05."], "in_general": "The cell is strained slightly along each independent direction, its atoms are relaxed, and the elastic constants are read from the stresses, in the ground state's own method and magnetic order. The moduli are Hill's means for a dense polycrystal at 0 K. They say how a perfect crystal gives at first, and nothing of when it yields or breaks. Our DFT code, VASP or ABINIT gives the forces and stresses, and our own scripts fit the constants to them. Outside our DFT code they also relax the atoms, and they correct VASP's stress for its cutoff.", "caveats": ["The ground state's runs didn't search the filling of the open d or f shell, so a state of lower energy, perhaps with a gap, may have been missed."]}, "notes": ["VASP strained the relaxed crystal, in AM05."], "values": {"bulk_modulus_in_GPa": 169, "shear_modulus_in_GPa": 43, "Young's_modulus_in_GPa": 119}, "structure": {"origin_choice": 2, "cell": {"a": 8.355}, "sites": [["Mn", "8a", 0.125, 0.125, 0.125], ["V", "16d", 0.5, 0.5, 0.5], ["O", "32e", 0.2608, 0.2608, 0.2608]], "relaxed_in": "AM05", "starting_structure": "a measured one from the Crystallography Open Database"}, "notes_on_the_results": {"notes": ["Elastic constants in GPa (atoms relaxed under strains of about 2%): C₁₁ = 214, C₁₂ = 146, C₄₄ = 50.9.", "A polycrystal, by Hill's mean: bulk modulus 169 GPa, shear modulus 43.2 GPa, Young's modulus 119 GPa, Poisson's ratio 0.38."]}, "run_times": {"this_calculation": ["The learned potential PET-OMat, finite-difference Hessian to precondition DFT's relaxation, 3 runs (14 atoms): 8 to 9 s each on 4 vCPUs (Intel Xeon), summing to 26 s.", "VASP, AM05 relaxation in a fixed cell for the elastic constants, 3 runs (14 atoms, 10×10×10 k-mesh, spin-polarised): from 2.9 min (1 step) to 39 min (5 steps) on 16 vCPUs (Intel Xeon), summing to 80 min.", "Together these used 21 vCPU-hours."]}}